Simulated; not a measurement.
{"formula": "Hf3InB", "space_group": "Pm-3m", "property": "relaxed structure and formation energy", "method": {"name": "r²SCAN", "program": "dft", "known_error": "On alloys and other crystals with few anions or none in our tests, it missed measured formation enthalpies by 0.05 eV per atom and volumes by 1.5% on average. Its competing phases and elements may have used any of our builds. Put on one zero, their energies agreed within 0.13 meV per atom in nine of ten, but about one magnetic run in fifty ended in another state."}, "notes": ["A learned potential took the relaxation's first steps, and DFT finished it. No distortion of lower symmetry was looked for, except any that an order of spins or orbitals brings, so the crystal may be unstable against one.", "The values with spin–orbit coupling rest on a further run, with no atom moved. All the others leave it out.", "The hull is built from a list of measured and predicted phases of these elements, in the same method. Most of those were relaxed by a learned potential and then loosely by DFT, which in a few left the potential's cell as it was.", "In our tests the cohesive energies of 22 transition metals missed by 0.4 eV per atom on average, and a compound carries its elements' errors in proportion.", "The states at the Fermi level are averaged over about 0.1 eV.", "Our list of phases has no other structure of this formula, so none was compared."], "structure": {"cell": {"a": 4.585}, "sites": [["Hf", "3c", 0, 0.5, 0.5], ["In", "1a", 0, 0, 0], ["B", "1b", 0.5, 0.5, 0.5]], "relaxed_in": "r²SCAN", "before_relaxation": {"source": "a calculated one from the Alexandria database", "space_group": "Pm-3m", "cell": {"a": 4.604}, "sites": [["Hf", "3c", 0, 0.5, 0.5], ["In", "1a", 0, 0, 0], ["B", "1b", 0.5, 0.5, 0.5]]}}, "values": {"formation_energy_eV_per_atom": -0.449, "energy_above_hull_meV_per_atom": 18, "cohesive_energy_eV_per_atom": 5.98, "band_gap_eV": 0.0, "states_at_fermi_level_per_eV_per_atom": 0.46, "unenhanced_sommerfeld_coefficient_mJ_per_K2_per_mol_of_atoms": 1.08, "density_g_per_cm3": 11.39, "volume_Å3_per_atom": 19.27, "magnetic_order": "none", "formation_energy_with_spin_orbit_eV_per_atom": -0.454, "band_gap_with_spin_orbit_eV": 0.0, "states_at_fermi_level_with_spin_orbit_per_eV_per_atom": 0.47, "dimensions_of_bonding": 3, "is_polar": false, "nearest_neighbours_Å": {"Hf–B": 2.29, "Hf–In": 3.24}, "neighbours": {"Hf": "2 B at 2.29 Å (180° apart), 8 Hf at 3.24 Å and 4 In at 3.24 Å", "In": "12 Hf at 3.24 Å [cuboctahedron]", "B": "6 Hf at 2.29 Å [BHf₆ octahedron]"}, "lowest_mixture_of_other_formulas": [{"formula": "Hf3In", "space_group": "I4/mmm", "share_of_atoms": 0.6, "formation_energy_eV_per_atom": -0.185, "structure_is_by_analogy": true}, {"formula": "Hf2InB2", "space_group": "P-6m2", "share_of_atoms": 0.25, "formation_energy_eV_per_atom": -0.781, "structure_is_from": "our own calculations"}, {"formula": "HfB2", "space_group": "P6/mmm", "share_of_atoms": 0.15, "formation_energy_eV_per_atom": -1.07, "structure_is_from": "the Materials Project"}], "energy_above_that_mixture_meV_per_atom": 18}, "notes_on_the_results": {"notes": ["The formation energy is relative to hcp Hf, tetragonal In and α-rhombohedral B.", "No lower state came from starting with parallel spins."]}, "run_times": {"relaxation_and_ground_state": ["The learned potential PET-MAD, first guess at the structure, which DFT may not use (5 atoms): 8 s on 4 vCPUs (AMD EPYC).", "r²SCAN single point, 5 runs (5 atoms): from 6 s (500 k-points, light settings) to 9 s (11×11×11 k-mesh) on 4 vCPUs (AMD EPYC), summing to 40 s.", "r²SCAN relaxation (5 atoms, 500 k-points, 2 steps): 8 s on 4 vCPUs (AMD EPYC).", "r²SCAN single point with band energies (5 atoms, 500 k-points, bands at 91 k-points): 7 s on 4 vCPUs (AMD EPYC).", "r²SCAN single point with density of states (5 atoms, 256 k-points, 2,048-point k-mesh for the density of states): 10 s on 4 vCPUs (AMD EPYC).", "r²SCAN+SOC single point with density of states (5 atoms, 256 k-points, 2,048-point k-mesh for the density of states): 9 s on 16 vCPUs (AMD EPYC).", "Together these used 7.3 vCPU-minutes."]}}